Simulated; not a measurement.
{"formula": "Cs2TlCl5", "space_group": "Pnma", "property": "Bader charges", "method": {"name": "r²SCAN+rVV10, with Bader's analysis of the density", "program": "our DFT code", "known_error": "In our tests on over 100 crystals, our DFT code's and VASP's mean charges of an element differed by 0.01 e in the median, and by about 0.3 e at most, in perchlorates, where our DFT code's match a calculation with all the electrons."}, "notes": ["Sites are numbered by element in the order of the structure's list, and are given only where an element's atoms differ by 0.05 e or more.", "A Bader charge is not an oxidation state: in a salt it's usually smaller, and in an alloy it also counts how the atoms share the space.", "Our own script averages the atoms' charges, and gives any maximum of the density on a bond between two like atoms of a non-metal or metalloid to those atoms.", "The values leave out spin–orbit coupling.", "The remaining notes are on the crystal's structure and ground state.", "The gap of a halide in r²SCAN+rVV10 is typically 25 to 35% too narrow, by our tests."], "structure": {"cell": {"a": 9.239, "b": 7.426, "c": 14.923}, "sites": [["Cs", "4c", 0.0319, 0.25, 0.2026], ["Cs", "4c", 0.3245, 0.25, 0.9211], ["Tl", "4c", 0.3107, 0.25, 0.5706], ["Cl", "4a", 0, 0, 0], ["Cl", "4c", 0.1978, 0.25, 0.4144], ["Cl", "4c", 0.4777, 0.25, 0.7033], ["Cl", "8d", 0.1537, 0.5096, 0.6246]], "relaxed_in": "r²SCAN+rVV10", "starting_structure": "a measured one from the Crystallography Open Database"}, "values": {"mean_charges_e": {"Cs": 0.88, "Tl": 1.38, "Cl": -0.63}, "charges_of_unlike_sites_e": {"Cl1": -0.66, "Cl2": -0.62, "Cl3": -0.59, "Cl4": -0.63}, "mean_basin_volumes_Å3": {"Cs": 37.7, "Tl": 17.7, "Cl": 32.0}}, "ground_state": {"method": "r²SCAN+rVV10", "program": "our DFT code", "energy_above_hull_meV_per_atom": 0, "magnetic_order": "none"}, "run_times": {"this_property": ["Our DFT code, r²SCAN+rVV10 single point with Bader charges (32 atoms, 48 k-points): 31 s on 16 vCPUs (AMD EPYC)."]}}